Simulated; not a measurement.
{"material": "Ir on GaSb(110)", "family": "semiconductors under one contact", "design": {"semiconductor": "GaSb", "face": "(110)", "contact": "Ir"}, "name": "Ir on GaSb(110)", "semiconductor": "GaSb", "semiconductor_face": "(110)", "contact": "Ir", "contact_structure": "fcc", "contact_space_group": "Fm-3m", "spin": "none, so any magnetic order is left out", "terminating_element": null, "segregated_element": null, "method": "Periodic cells of alternating semiconductor and contact, each with two interfaces and its own orientation of the contact, which takes the strain. The learned potential PET-MAD chose each cell's endings and arrangement. Our DFT code then relaxed all but the semiconductor's middle in r²SCAN (PAW, 480 eV). A barrier joins r²SCAN's Fermi level to the bulk's HSE06 band edges through the electrostatic potential in that middle, with spin–orbit coupling in the valence edge. It and the interface energy are means of the cell's two interfaces. The interface energy is against the bulk semiconductor and the strained contact, whose strain energy is the learned potential's, at the chemical potentials given, which are in the middle of any range that is left free, and against the pure element for any added atoms. That with no reservoir has each cell at the potentials that favour it least, of those that the two crystals allow. A relaxation has settled once its forces are under 0.12 eV/Å and the next step promises under 0.03 eV, or once they are under 0.35 eV/Å and two steps have gained under 0.03 eV.", "check_against_measurements": {"summary": "The calculated electron barriers were compared with 84 published values, for cleanly laid metals and a few silicides on 16 semiconductors, and their difference between two semiconductors under one contact was 0.42 eV off (root mean square), or 0.38 eV without two partly finished cases. Diamond, SiC, GaN and ZnO were then set aside, as their barriers had been 0.6 to 1.2 eV off in separate checks of changing the contact, and on the other eleven it was 0.30 eV off, against 0.58 eV for predicting none, with barriers that were 0.16 eV too low on average, and nearly 0.4 eV on ZnS, ZnTe and CdTe. The difference between two contacts on one III–V crystal was worse than predicting none, and so was that between two nitrides or other such compounds on Si or Ge. On Ge, counting a later comparison, six of the seven contacts that were calculated under 0.35 eV measure 0.49 to 0.60. The ordered alloys, InAs, GaSb, AlSb, AlP, BP, BAs, BeTe, CdSe, the polar faces of CdS, compound contacts on any of these but Si and Ge, hole barriers, interface energies and the effect of changing the face are unchecked.", "properties": {"electron barrier": {"bar": "missed, with an error in a change of 0.42 eV, against a bar of 0.40 and 1.50 for predicting no change, once two partly finished cases are counted", "least_change_taken_as_resolved": "0.45 eV"}}, "failed": {"a barrier's change between two contacts on one III–V crystal": "an error in a change of 0.22 eV, against a bar of 0.40 and 0.17 for predicting no change", "a barrier's change between two nitrides or other such compounds on Si or Ge": "an error in a change of 0.36 eV, against a bar of 0.40 and 0.26 for predicting no change"}}, "notes": ["every interface is clean and at 0 K; the search lets the outer 3 to 4 Å of each crystal mix, which for a reactive metal can take up most or all of the contact, as that may be only 11 Å thick", "the search is short and can miss the lowest arrangement, and the barriers have no image lowering or band bending", "the k-mesh is shifted to leave out the zone's centre, so states at a band's very edge aren't sampled; a negative barrier means that the Fermi level lies in the band, and its size is rough", "VASP supplied the band edges' small steps from the k-mesh to the true extrema, and the spin–orbit shift"], "caution": "Some of these results are doubtful; see the notes after them.", "electron_barrier_eV": 0.27, "hole_barrier_eV": 0.26, "hse06_band_gap_eV": 0.54, "interface_energy_J_per_m2": 0.8, "interface_energy_with_no_reservoir_J_per_m2": 0.86, "values_are": "means over the cells", "cells_without_a_result": 0, "barrier_standard_error_eV": 0.09, "barrier_standard_error_is": "from these cells' scatter", "chemical_potentials_against_the_elements_eV": {"Ga": -0.23, "Sb": -0.23, "Ir": 0.0}, "cells": [{"contact_face": "(111)", "contact_strains_percent": [4.7, -0.8], "area_angstrom2": 106.4, "formula": "Ga55Ir96Sb52", "electron_barrier_eV": 0.12, "hole_barrier_eV": 0.42, "interface_energy_J_per_m2": 0.81, "rough_electron_barriers_at_the_semiconductors_upper_and_lower_faces_from_the_field_in_its_middle_eV": [0.03, 0.21], "k_mesh": [4, 2, 1], "largest_force_eV_per_angstrom": 0.089, "relaxation_settled": true, "thickest_mixed_layer_angstrom": 0.0, "contact_atoms": 96, "contact_atoms_over_3.6_angstrom_from_the_semiconductors": 64, "structure_from_the_learned_potential": {"lattice_angstrom": [[4.336, 6.132, 0.0], [-13.008, 6.132, 0.0], [-3.987, 5.206, 41.602]], "species": ["Ir", "Ir", "Ir", "Ir", "Ir", "Ir", "Ir", "Ir", "Ir", "Ir", "Ir", "Ir", "Ir", "Ir", "Ir", "Ir", "Ir", "Ir", "Ir", "Ir", "Ir", "Ir", "Ir", "Ir", "Ir", "Ir", "Ir", "Ir", "Ir", "Ir", "Ir", "Ir", "Ga", "Ga", "Ga", "Ga", "Ga", "Ga", "Sb", "Sb", "Sb", "Sb", "Ga", "Ga", "Ga", "Sb", "Ga", "Sb", "Sb", "Sb", "Sb", "Sb", "Ga", "Sb", "Sb", "Ga", "Ga", "Ga", "Sb", "Sb", "Sb", "Sb", "Ga", "Ga", "Ga", "Ga", "Sb", "Sb", "Sb", "Sb", "Ga", "Ga", "Ga", "Ga", "Sb", "Sb", "Sb", "Sb", "Ga", "Ga", "Ga", "Ga", "Sb", "Sb", "Sb", "Sb", "Ga", "Ga", "Ga", "Ga", "Sb", "Sb", "Sb", "Sb", "Ga", "Ga", "Ga", "Ga", "Sb", "Sb", "Sb", "Sb", "Ga", "Ga", "Ga", "Ga", "Ga", "Sb", "Ga", "Ga", "Sb", "Sb", "Sb", "Ga", "Ga", "Sb", "Ga", "Ga", "Ga", "Sb", "Sb", "Sb", "Ga", "Ga", "Sb", "Sb", "Sb", "Sb", "Ga", "Ga", "Sb", "Sb", "Sb", "Sb", "Ga", "Ga", "Ga", "Ga", "Ga", "Ir", "Ir", "Ir", "Ir", "Ir", "Ir", "Ir", "Ir", "Ir", "Ir", "Ir", "Ir", "Ir", "Ir", "Ir", "Ir", "Ir", "Ir", "Ir", "Ir", "Ir", "Ir", "Ir", "Ir", "Ir", "Ir", "Ir", "Ir", "Ir", "Ir", "Ir", "Ir", "Ir", "Ir", "Ir", "Ir", "Ir", "Ir", "Ir", "Ir", "Ir", "Ir", "Ir", "Ir", "Ir", "Ir", "Ir", "Ir", "Ir", "Ir", "Ir", "Ir", "Ir", "Ir", "Ir", "Ir", "Ir", "Ir", "Ir", "Ir", "Ir", "Ir", "Ir", "Ir"], "cartesian_positions_angstrom": [[0.468, 7.65, -16.439], [-6.036, 10.719, -16.442], [-6.866, 8.033, -16.424], [-4.139, 8.822, -16.434], [-7.654, 5.368, -16.431], [-5.786, 3.443, -16.442], [-3.063, 4.2, -16.417], [-8.766, 9.96, -16.426], [-9.558, 7.284, -16.43], [-4.981, 6.112, -16.418], [1.517, 3.06, -16.422], [-12.3, 6.498, -16.414], [-2.258, 6.887, -16.405], [2.333, 5.728, -16.409], [-1.16, 2.294, -16.395], [-0.342, 4.963, -16.389], [-5.69, 9.18, -14.267], [-11.078, 7.632, -14.261], [-1.103, 8.066, -14.252], [-8.405, 8.44, -14.247], [-9.223, 5.713, -14.241], [-4.605, 4.588, -14.244], [-2.723, 2.671, -14.201], [-1.91, 5.323, -14.199], [-3.796, 7.302, -14.191], [-7.322, 3.803, -14.213], [2.739, 4.207, -14.193], [-0.84, 0.72, -14.18], [-7.573, 11.096, -14.181], [-6.491, 6.486, -14.168], [0.815, 6.124, -14.17], [0.03, 3.403, -14.037], [-7.721, 5.268, -12.265], [1.896, 2.933, -12.238], [-9.23, 11.435, -12.227], [-0.378, 5.039, -12.211], [-2.618, 8.494, -12.211], [-1.131, 2.151, -12.166], [-6.86, 8.185, -12.161], [-3.533, 5.674, -12.136], [-10.687, 6.12, -12.114], [0.354, 7.788, -12.103], [-1.978, 2.87, -9.846], [-2.226, 9.025, -9.825], [2.078, 3.084, -9.789], [-8.544, 4.652, -9.736], [-6.498, 9.363, -9.707], [-8.783, 10.761, -9.684], [-4.298, 4.327, -9.643], [-0.04, 4.66, -9.61], [-10.846, 7.685, -7.634], [-6.464, 7.682, -7.629], [-4.332, 6.07, -7.62], [-2.209, 7.65, -7.585], [-2.157, 1.53, -7.582], [-8.656, 6.192, -7.571], [0.003, 0.044, -7.537], [-0.017, 6.22, -7.508], [-8.672, 4.599, -5.42], [-4.336, 4.599, -5.42], [-8.672, 10.731, -5.42], [0.0, 4.599, -5.42], [-6.504, 9.198, -5.42], [-6.504, 3.066, -5.42], [-10.84, 9.198, -5.42], [-2.168, 3.066, -5.42], [-6.504, 7.665, -3.252], [-2.168, 7.665, -3.252], [-10.84, 7.665, -3.252], [-2.168, 1.533, -3.252], [-8.672, 6.132, -3.252], [-4.336, 6.132, -3.252], [0.0, 0.0, -3.252], [0.0, 6.132, -3.252], [-8.672, 4.599, -1.084], [-4.336, 4.599, -1.084], [-8.672, 10.731, -1.084], [0.0, 4.599, -1.084], [-6.504, 9.198, -1.084], [-6.504, 3.066, -1.084], [-10.84, 9.198, -1.084], [-2.168, 3.066, -1.084], [-6.504, 7.665, 1.084], [-2.168, 7.665, 1.084], [-10.84, 7.665, 1.084], [-2.168, 1.533, 1.084], [-8.672, 6.132, 1.084], [-4.336, 6.132, 1.084], [-13.008, 6.132, 1.084], [0.0, 6.132, 1.084], [-8.672, 4.599, 3.252], [-4.336, 4.599, 3.252], [-8.672, 10.731, 3.252], [0.0, 4.599, 3.252], [-6.504, 9.198, 3.252], [-6.504, 3.066, 3.252], [2.168, 3.066, 3.252], [-2.168, 3.066, 3.252], [-6.504, 7.665, 5.42], [-2.168, 7.665, 5.42], [-10.84, 7.665, 5.42], [-2.168, 1.533, 5.42], [-8.672, 6.132, 5.42], [-4.336, 6.132, 5.42], [-13.008, 6.132, 5.42], [0.0, 6.132, 5.42], [-2.178, 9.219, 7.561], [-0.001, 4.56, 7.575], [-6.497, 9.21, 7.577], [-2.183, 3.052, 7.589], [-4.338, 4.599, 7.599], [-8.678, 10.728, 7.598], [-8.675, 4.624, 7.607], [-10.833, 9.171, 7.613], [-0.03, 6.121, 9.696], [-2.163, 7.634, 9.697], [-0.029, 0.05, 9.723], [-8.659, 6.209, 9.748], [-4.328, 6.118, 9.773], [-6.468, 7.686, 9.767], [-2.221, 1.52, 9.772], [-10.863, 7.674, 9.834], [-6.417, 3.04, 11.803], [-6.488, 9.331, 11.838], [-8.755, 10.727, 11.853], [-0.086, 4.571, 11.865], [-8.52, 4.598, 11.878], [-4.281, 4.608, 11.996], [2.093, 3.054, 12.005], [-2.18, 2.949, 12.006], [-2.23, 1.26, 14.283], [-6.716, 8.244, 14.312], [-2.234, 8.112, 14.327], [-10.537, 6.092, 14.336], [-7.692, 5.083, 14.371], [-4.407, 5.725, 14.412], [1.828, 2.887, 14.428], [-9.018, 11.236, 14.442], [-0.307, 5.018, 14.454], [-6.284, 6.323, 16.06], [-7.118, 3.672, 16.322], [0.217, 3.34, 16.321], [-0.6, 0.686, 16.334], [1.018, 6.03, 16.337], [-3.606, 7.127, 16.344], [-7.382, 10.971, 16.36], [-10.086, 10.184, 16.386], [-9.002, 5.62, 16.418], [-5.465, 9.083, 16.423], [-1.715, 5.207, 16.438], [-8.182, 8.313, 16.445], [-10.896, 7.57, 16.447], [-2.509, 2.614, 16.458], [-0.816, 7.953, 16.464], [-4.352, 4.448, 16.478], [-5.967, 4.863, 18.545], [1.378, 4.478, 18.561], [-5.126, 7.534, 18.569], [-7.825, 6.765, 18.581], [0.56, 1.782, 18.589], [-8.618, 4.099, 18.597], [-8.911, 11.392, 18.58], [-0.514, 6.37, 18.589], [-7.014, 9.449, 18.598], [-1.324, 3.709, 18.619], [-2.124, 1.036, 18.607], [-2.408, 8.296, 18.603], [-9.732, 8.681, 18.617], [-3.261, 5.626, 18.61], [-4.045, 2.919, 18.651], [-10.556, 5.989, 18.639], [2.539, 5.601, 20.751], [1.728, 2.934, 20.786], [-12.101, 6.372, 20.784], [0.644, 7.503, 20.783], [-0.159, 4.84, 20.791], [-0.974, 2.171, 20.784], [-2.073, 6.742, 20.769], [-2.88, 4.08, 20.799], [-3.954, 8.669, 20.77], [-4.79, 5.997, 20.778], [-5.598, 3.31, 20.784], [-5.858, 10.569, 20.782], [-6.664, 7.904, 20.792], [-7.464, 5.239, 20.792], [-8.565, 9.823, 20.773], [-9.373, 7.128, 20.783], [1.008, 5.985, 23.001], [0.184, 3.293, 22.996], [-0.636, 0.598, 23.012], [-0.906, 7.895, 22.985], [-1.715, 5.217, 22.992], [-2.526, 2.526, 23.004], [-3.618, 7.114, 23.005], [-4.43, 4.435, 22.992], [-5.506, 9.048, 23.02], [-6.316, 6.359, 23.0], [-7.151, 3.666, 22.989], [-7.404, 10.962, 22.99], [-8.214, 8.276, 22.997], [-9.038, 5.588, 23.026], [-10.108, 10.191, 22.98], [-10.93, 7.494, 22.969]]}, "structure_relaxed_in_r2scan": {"lattice_angstrom": [[4.336, 6.132, 0.0], [-13.008, 6.132, 0.0], [-4.01, 5.196, 41.563]], "species": ["Ir", "Ir", "Ir", "Ir", "Ir", "Ir", "Ir", "Ir", "Ir", "Ir", "Ir", "Ir", "Ir", "Ir", "Ir", "Ir", "Ir", "Ir", "Ir", "Ir", "Ir", "Ir", "Ir", "Ir", "Ir", "Ir", "Ir", "Ir", "Ir", "Ir", "Ir", "Ir", "Ga", "Ga", "Ga", "Ga", "Ga", "Ga", "Sb", "Sb", "Sb", "Sb", "Ga", "Ga", "Ga", "Sb", "Ga", "Sb", "Sb", "Sb", "Sb", "Sb", "Ga", "Sb", "Sb", "Ga", "Ga", "Ga", "Sb", "Sb", "Sb", "Sb", "Ga", "Ga", "Ga", "Ga", "Sb", "Sb", "Sb", "Sb", "Ga", "Ga", "Ga", "Ga", "Sb", "Sb", "Sb", "Sb", "Ga", "Ga", "Ga", "Ga", "Sb", "Sb", "Sb", "Sb", "Ga", "Ga", "Ga", "Ga", "Sb", "Sb", "Sb", "Sb", "Ga", "Ga", "Ga", "Ga", "Sb", "Sb", "Sb", "Sb", "Ga", "Ga", "Ga", "Ga", "Ga", "Sb", "Ga", "Ga", "Sb", "Sb", "Sb", "Ga", "Ga", "Sb", "Ga", "Ga", "Ga", "Sb", "Sb", "Sb", "Ga", "Ga", "Sb", "Sb", "Sb", "Sb", "Ga", "Ga", "Sb", "Sb", "Sb", "Sb", "Ga", "Ga", "Ga", "Ga", "Ga", "Ir", "Ir", "Ir", "Ir", "Ir", "Ir", "Ir", "Ir", "Ir", "Ir", "Ir", "Ir", "Ir", "Ir", "Ir", "Ir", "Ir", "Ir", "Ir", "Ir", "Ir", "Ir", "Ir", "Ir", "Ir", "Ir", "Ir", "Ir", "Ir", "Ir", "Ir", "Ir", "Ir", "Ir", "Ir", "Ir", "Ir", "Ir", "Ir", "Ir", "Ir", "Ir", "Ir", "Ir", "Ir", "Ir", "Ir", "Ir", "Ir", "Ir", "Ir", "Ir", "Ir", "Ir", "Ir", "Ir", "Ir", "Ir", "Ir", "Ir", "Ir", "Ir", "Ir", "Ir"], "cartesian_positions_angstrom": [[0.462, 7.656, -16.427], [-6.042, 10.72, -16.422], [-6.869, 8.04, -16.416], [-4.147, 8.83, -16.423], [-7.659, 5.375, -16.418], [-5.788, 3.45, -16.413], [-3.067, 4.199, -16.405], [-8.77, 9.964, -16.403], [-9.552, 7.291, -16.413], [-4.982, 6.112, -16.408], [1.525, 3.067, -16.407], [-12.302, 6.499, -16.409], [-2.26, 6.884, -16.403], [2.333, 5.732, -16.4], [-1.164, 2.303, -16.389], [-0.354, 4.961, -16.393], [-5.702, 9.166, -14.258], [-11.105, 7.633, -14.279], [-1.122, 8.047, -14.251], [-8.416, 8.431, -14.236], [-9.24, 5.714, -14.252], [-4.62, 4.587, -14.252], [-2.736, 2.661, -14.211], [-1.938, 5.321, -14.199], [-3.808, 7.294, -14.222], [-7.34, 3.806, -14.205], [2.716, 4.205, -14.192], [-0.853, 0.726, -14.199], [-7.592, 11.103, -14.199], [-6.506, 6.498, -14.168], [0.796, 6.121, -14.198], [0.005, 3.406, -14.031], [-7.739, 5.283, -12.258], [1.89, 2.922, -12.229], [-9.256, 11.459, -12.234], [-0.371, 5.04, -12.205], [-2.619, 8.485, -12.218], [-1.153, 2.14, -12.155], [-6.871, 8.196, -12.141], [-3.574, 5.676, -12.13], [-10.703, 6.122, -12.136], [0.343, 7.798, -12.111], [-1.924, 2.855, -9.824], [-2.214, 9.013, -9.834], [2.089, 3.082, -9.788], [-8.525, 4.647, -9.733], [-6.486, 9.361, -9.699], [-8.771, 10.766, -9.697], [-4.258, 4.289, -9.611], [-0.024, 4.673, -9.597], [-10.848, 7.686, -7.62], [-6.462, 7.677, -7.618], [-4.322, 6.066, -7.622], [-2.202, 7.65, -7.575], [-2.142, 1.524, -7.559], [-8.661, 6.191, -7.575], [0.012, 0.03, -7.54], [-0.012, 6.227, -7.502], [-8.672, 4.599, -5.42], [-4.336, 4.599, -5.42], [-8.672, 10.731, -5.42], [0.0, 4.599, -5.42], [-6.504, 9.198, -5.42], [-6.504, 3.066, -5.42], [-10.84, 9.198, -5.42], [-2.168, 3.066, -5.42], [-6.504, 7.665, -3.252], [-2.168, 7.665, -3.252], [-10.84, 7.665, -3.252], [-2.168, 1.533, -3.252], [-8.672, 6.132, -3.252], [-4.336, 6.132, -3.252], [0.0, 0.0, -3.252], [0.0, 6.132, -3.252], [-8.672, 4.599, -1.084], [-4.336, 4.599, -1.084], [-8.672, 10.731, -1.084], [0.0, 4.599, -1.084], [-6.504, 9.198, -1.084], [-6.504, 3.066, -1.084], [-10.84, 9.198, -1.084], [-2.168, 3.066, -1.084], [-6.504, 7.665, 1.084], [-2.168, 7.665, 1.084], [-10.84, 7.665, 1.084], [-2.168, 1.533, 1.084], [-8.672, 6.132, 1.084], [-4.336, 6.132, 1.084], [-13.008, 6.132, 1.084], [0.0, 6.132, 1.084], [-8.672, 4.599, 3.252], [-4.336, 4.599, 3.252], [-8.672, 10.731, 3.252], [0.0, 4.599, 3.252], [-6.504, 9.198, 3.252], [-6.504, 3.066, 3.252], [2.168, 3.066, 3.252], [-2.168, 3.066, 3.252], [-6.504, 7.665, 5.42], [-2.168, 7.665, 5.42], [-10.84, 7.665, 5.42], [-2.168, 1.533, 5.42], [-8.672, 6.132, 5.42], [-4.336, 6.132, 5.42], [-13.008, 6.132, 5.42], [0.0, 6.132, 5.42], [-2.182, 9.217, 7.567], [0.004, 4.555, 7.57], [-6.496, 9.211, 7.584], [-2.184, 3.049, 7.594], [-4.338, 4.597, 7.597], [-8.675, 10.731, 7.6], [-8.671, 4.63, 7.61], [-10.828, 9.165, 7.617], [-0.027, 6.097, 9.702], [-2.156, 7.613, 9.678], [-0.018, 0.03, 9.74], [-8.657, 6.196, 9.764], [-4.327, 6.098, 9.785], [-6.462, 7.676, 9.759], [-2.214, 1.504, 9.755], [-10.859, 7.665, 9.82], [-6.425, 3.026, 11.778], [-6.471, 9.32, 11.833], [-8.743, 10.71, 11.861], [-0.079, 4.56, 11.863], [-8.515, 4.592, 11.892], [-4.285, 4.598, 12.007], [2.098, 3.031, 12.004], [-2.182, 2.938, 11.982], [-2.218, 1.288, 14.285], [-6.694, 8.259, 14.32], [-2.227, 8.151, 14.32], [-10.532, 6.108, 14.332], [-7.671, 5.105, 14.39], [-4.387, 5.71, 14.419], [1.839, 2.896, 14.434], [-9.017, 11.269, 14.443], [-0.315, 4.998, 14.451], [-6.278, 6.356, 16.104], [-7.106, 3.684, 16.34], [0.239, 3.367, 16.349], [-0.6, 0.692, 16.371], [1.027, 6.045, 16.346], [-3.582, 7.142, 16.339], [-7.367, 10.99, 16.36], [-10.083, 10.209, 16.388], [-9.001, 5.623, 16.422], [-5.462, 9.092, 16.432], [-1.698, 5.233, 16.437], [-8.172, 8.34, 16.444], [-10.881, 7.587, 16.459], [-2.505, 2.626, 16.455], [-0.825, 7.961, 16.463], [-4.333, 4.46, 16.479], [-5.949, 4.864, 18.547], [1.375, 4.487, 18.573], [-5.125, 7.534, 18.564], [-7.839, 6.762, 18.575], [0.543, 1.777, 18.585], [-8.625, 4.099, 18.585], [-8.91, 11.386, 18.579], [-0.521, 6.387, 18.582], [-7.015, 9.463, 18.597], [-1.324, 3.721, 18.606], [-2.139, 1.028, 18.598], [-2.416, 8.291, 18.597], [-9.719, 8.695, 18.604], [-3.237, 5.632, 18.601], [-4.049, 2.918, 18.629], [-10.561, 5.99, 18.616], [2.53, 5.597, 20.761], [1.714, 2.929, 20.77], [-12.113, 6.374, 20.78], [0.628, 7.515, 20.792], [-0.172, 4.846, 20.784], [-0.998, 2.162, 20.77], [-2.078, 6.751, 20.778], [-2.886, 4.081, 20.777], [-3.98, 8.667, 20.764], [-4.794, 5.99, 20.775], [-5.608, 3.312, 20.771], [-5.864, 10.583, 20.772], [-6.678, 7.906, 20.774], [-7.472, 5.248, 20.781], [-8.574, 9.824, 20.768], [-9.392, 7.13, 20.766], [0.997, 5.982, 22.963], [0.175, 3.291, 22.974], [-0.642, 0.603, 22.978], [-0.918, 7.896, 22.97], [-1.725, 5.21, 22.971], [-2.532, 2.531, 22.983], [-3.621, 7.112, 22.979], [-4.444, 4.43, 22.969], [-5.516, 9.041, 22.988], [-6.328, 6.358, 22.965], [-7.162, 3.665, 22.962], [-7.414, 10.959, 22.966], [-8.225, 8.276, 22.982], [-9.046, 5.59, 22.994], [-10.116, 10.193, 22.963], [-10.943, 7.49, 22.95]]}}, {"contact_face": "(110)", "contact_strains_percent": [-2.3, -2.3], "area_angstrom2": 79.8, "formula": "Ga39Ir67Sb35", "electron_barrier_eV": 0.39, "hole_barrier_eV": 0.15, "interface_energy_J_per_m2": 0.83, "k_mesh": [4, 4, 1], "largest_force_eV_per_angstrom": 0.103, "relaxation_settled": true, "thickest_mixed_layer_angstrom": 1.5, "contact_atoms": 67, "contact_atoms_over_3.6_angstrom_from_the_semiconductors": 34, "structure_from_the_learned_potential": {"lattice_angstrom": [[4.336, 6.132, 0.0], [-8.672, 6.132, 0.0], [-0.444, -2.877, 37.25]], "species": ["Ir", "Ir", "Ir", "Ir", "Ir", "Ir", "Ir", "Ir", "Ir", "Ir", "Ir", "Ir", "Ir", "Ir", "Ir", "Ir", "Ir", "Ir", "Ir", "Ir", "Ir", "Ir", "Ir", "Ir", "Ga", "Ga", "Ga", "Ga", "Sb", "Sb", "Ga", "Sb", "Ga", "Sb", "Sb", "Ga", "Ga", "Sb", "Sb", "Ga", "Ga", "Sb", "Ga", "Sb", "Sb", "Sb", "Sb", "Ga", "Ga", "Ga", "Sb", "Sb", "Sb", "Ga", "Ga", "Ga", "Sb", "Sb", "Sb", "Ga", "Ga", "Ga", "Sb", "Sb", "Sb", "Ga", "Ga", "Ga", "Sb", "Sb", "Sb", "Ga", "Ga", "Ga", "Sb", "Sb", "Sb", "Ga", "Ga", "Ga", "Sb", "Ga", "Ga", "Sb", "Ga", "Sb", "Ga", "Sb", "Sb", "Ga", "Sb", "Ga", "Ga", "Sb", "Ga", "Sb", "Ga", "Ir", "Ir", "Ir", "Ir", "Ir", "Ir", "Ir", "Ir", "Ir", "Ir", "Ir", "Ga", "Ir", "Ir", "Ir", "Ir", "Ir", "Ir", "Ir", "Ir", "Ir", "Ir", "Ir", "Ir", "Ir", "Ir", "Ir", "Ir", "Ir", "Ir", "Ir", "Ir", "Ir", "Ir", "Ir", "Ir", "Ir", "Ir", "Ir", "Ir", "Ir", "Ir", "Ir", "Ir"], "cartesian_positions_angstrom": [[-4.734, 10.104, -16.642], [-4.723, 5.5, -16.652], [1.773, 5.489, -16.61], [-6.9, 7.043, -16.625], [-2.555, 8.572, -16.621], [-0.38, 2.448, -16.62], [-2.547, 3.97, -16.602], [-0.383, 7.028, -16.603], [-2.564, 10.868, -15.307], [-4.725, 7.793, -15.287], [1.78, 7.8, -15.281], [3.934, 6.266, -15.269], [-0.384, 9.348, -15.237], [-2.54, 6.264, -15.242], [-0.381, 4.733, -15.226], [1.773, 3.209, -15.241], [-4.727, 5.524, -13.9], [-4.729, 10.074, -13.849], [-2.571, 8.557, -13.857], [-2.554, 3.964, -13.818], [-6.907, 7.021, -13.793], [-0.343, 7.081, -13.806], [-0.405, 2.4, -13.732], [1.812, 5.529, -13.679], [-2.388, 10.753, -12.7], [-0.5, 4.838, -12.529], [4.053, 6.155, -12.504], [1.652, 3.244, -12.511], [-4.767, 7.766, -12.289], [1.757, 7.933, -12.217], [-3.389, 5.196, -11.856], [-1.746, 7.442, -11.611], [2.233, 3.171, -9.979], [-4.301, 10.957, -9.946], [-0.106, 4.512, -9.817], [-2.16, 9.318, -9.688], [-2.182, 2.877, -9.606], [-4.247, 4.522, -9.505], [-6.486, 7.776, -7.707], [-0.072, 6.077, -7.633], [-8.578, 6.113, -7.619], [-2.172, 7.709, -7.571], [-4.345, 6.238, -7.504], [2.171, 7.502, -7.502], [-4.336, 4.599, -5.42], [-4.336, 10.731, -5.42], [0.0, 4.599, -5.42], [-2.168, 9.198, -5.42], [-6.504, 9.198, -5.42], [-2.168, 3.066, -5.42], [-2.168, 7.665, -3.252], [-6.504, 7.665, -3.252], [-2.168, 1.533, -3.252], [-4.336, 6.132, -3.252], [-4.336, 12.264, -3.252], [0.0, 6.132, -3.252], [-4.336, 4.599, -1.084], [-4.336, 10.731, -1.084], [0.0, 4.599, -1.084], [-2.168, 9.198, -1.084], [-6.504, 9.198, -1.084], [-2.168, 3.066, -1.084], [-2.168, 7.665, 1.084], [-6.504, 7.665, 1.084], [-2.168, 1.533, 1.084], [-4.336, 6.132, 1.084], [4.336, 6.132, 1.084], [0.0, 6.132, 1.084], [-4.336, 4.599, 3.252], [-4.336, 10.731, 3.252], [0.0, 4.599, 3.252], [-2.168, 9.198, 3.252], [-6.504, 9.198, 3.252], [-2.168, 3.066, 3.252], [-2.168, 7.665, 5.42], [-6.504, 7.665, 5.42], [-2.168, 1.533, 5.42], [-4.336, 6.132, 5.42], [4.336, 6.132, 5.42], [0.0, 6.132, 5.42], [0.041, 4.4, 7.424], [-2.124, 9.378, 7.429], [-2.274, 3.137, 7.558], [-4.359, 10.742, 7.627], [-6.422, 9.069, 7.691], [-4.363, 4.792, 7.757], [-0.008, 6.098, 9.353], [-2.108, 7.661, 9.389], [2.168, 7.518, 9.645], [-4.305, 12.031, 9.964], [-6.674, 7.734, 10.108], [-4.111, 6.149, 10.219], [-3.125, 3.426, 11.148], [-0.307, 4.702, 11.627], [-1.23, 7.927, 11.828], [-2.96, 10.284, 12.152], [3.314, 5.829, 12.308], [-5.186, 7.196, 12.282], [1.229, 7.405, 12.324], [-2.926, 5.497, 12.322], [1.276, 2.658, 12.365], [-5.144, 9.545, 13.635], [-2.98, 7.992, 13.658], [-7.365, 6.442, 13.668], [1.356, 4.94, 13.722], [-5.184, 4.93, 13.74], [-0.828, 6.42, 13.78], [-0.818, 1.869, 13.779], [-2.996, 3.387, 13.786], [-5.16, 7.234, 15.064], [1.326, 7.228, 15.07], [1.332, 2.651, 15.088], [-2.981, 5.691, 15.093], [3.515, 5.688, 15.095], [-2.998, 10.282, 15.1], [-0.84, 8.767, 15.109], [-0.838, 4.15, 15.16], [-0.831, 1.865, 16.489], [1.345, 4.925, 16.508], [-2.995, 3.404, 16.525], [-0.841, 6.45, 16.515], [-5.164, 4.932, 16.468], [-3.02, 7.983, 16.492], [-7.332, 6.466, 16.485], [-5.171, 9.519, 16.466], [1.337, 7.227, 17.834], [-0.833, 4.159, 17.9], [-0.829, 8.759, 17.849], [-3.003, 5.69, 17.866], [-3.0, 10.282, 17.861], [-5.164, 7.226, 17.864], [3.498, 5.689, 17.867], [1.338, 2.636, 17.871], [-0.825, 6.459, 19.242], [-2.997, 3.387, 19.261], [-3.002, 7.992, 19.214], [-5.171, 4.925, 19.217], [-5.171, 9.53, 19.209], [-7.338, 6.46, 19.205], [1.34, 4.931, 19.243], [-0.832, 1.855, 19.218]]}, "structure_relaxed_in_r2scan": {"lattice_angstrom": [[4.336, 6.132, 0.0], [-8.672, 6.132, 0.0], [-0.472, -2.854, 37.207]], "species": ["Ir", "Ir", "Ir", "Ir", "Ir", "Ir", "Ir", "Ir", "Ir", "Ir", "Ir", "Ir", "Ir", "Ir", "Ir", "Ir", "Ir", "Ir", "Ir", "Ir", "Ir", "Ir", "Ir", "Ir", "Ga", "Ga", "Ga", "Ga", "Sb", "Sb", "Ga", "Sb", "Ga", "Sb", "Sb", "Ga", "Ga", "Sb", "Sb", "Ga", "Ga", "Sb", "Ga", "Sb", "Sb", "Sb", "Sb", "Ga", "Ga", "Ga", "Sb", "Sb", "Sb", "Ga", "Ga", "Ga", "Sb", "Sb", "Sb", "Ga", "Ga", "Ga", "Sb", "Sb", "Sb", "Ga", "Ga", "Ga", "Sb", "Sb", "Sb", "Ga", "Ga", "Ga", "Sb", "Sb", "Sb", "Ga", "Ga", "Ga", "Sb", "Ga", "Ga", "Sb", "Ga", "Sb", "Ga", "Sb", "Sb", "Ga", "Sb", "Ga", "Ga", "Sb", "Ga", "Sb", "Ga", "Ir", "Ir", "Ir", "Ir", "Ir", "Ir", "Ir", "Ir", "Ir", "Ir", "Ir", "Ga", "Ir", "Ir", "Ir", "Ir", "Ir", "Ir", "Ir", "Ir", "Ir", "Ir", "Ir", "Ir", "Ir", "Ir", "Ir", "Ir", "Ir", "Ir", "Ir", "Ir", "Ir", "Ir", "Ir", "Ir", "Ir", "Ir", "Ir", "Ir", "Ir", "Ir", "Ir", "Ir"], "cartesian_positions_angstrom": [[-4.704, 10.08, -16.611], [-4.695, 5.478, -16.63], [1.796, 5.468, -16.595], [-6.866, 7.016, -16.607], [-2.525, 8.551, -16.61], [-0.357, 2.421, -16.599], [-2.525, 3.95, -16.579], [-0.358, 7.004, -16.575], [-2.534, 10.844, -15.287], [-4.694, 7.768, -15.27], [1.81, 7.78, -15.27], [3.966, 6.245, -15.254], [-0.352, 9.326, -15.226], [-2.518, 6.244, -15.232], [-0.359, 4.712, -15.204], [1.8, 3.181, -15.224], [-4.698, 5.493, -13.882], [-4.688, 10.058, -13.882], [-2.526, 8.538, -13.86], [-2.531, 3.941, -13.794], [-6.881, 6.989, -13.832], [-0.323, 7.068, -13.803], [-0.374, 2.376, -13.771], [1.834, 5.496, -13.714], [-2.359, 10.734, -12.666], [-0.452, 4.804, -12.53], [4.082, 6.117, -12.476], [1.689, 3.2, -12.483], [-4.731, 7.756, -12.293], [1.768, 7.917, -12.216], [-3.325, 5.226, -11.824], [-1.707, 7.456, -11.571], [2.154, 3.202, -9.971], [-4.374, 10.993, -9.925], [-0.162, 4.533, -9.783], [-2.214, 9.355, -9.71], [-2.208, 2.857, -9.572], [-4.268, 4.507, -9.511], [-6.502, 7.788, -7.71], [-0.124, 6.102, -7.614], [-8.585, 6.125, -7.593], [-2.212, 7.741, -7.583], [-4.364, 6.229, -7.516], [2.15, 7.478, -7.477], [-4.336, 4.599, -5.42], [-4.336, 10.731, -5.42], [0.0, 4.599, -5.42], [-2.168, 9.198, -5.42], [-6.504, 9.198, -5.42], [-2.168, 3.066, -5.42], [-2.168, 7.665, -3.252], [-6.504, 7.665, -3.252], [-2.168, 1.533, -3.252], [-4.336, 6.132, -3.252], [-4.336, 12.264, -3.252], [0.0, 6.132, -3.252], [-4.336, 4.599, -1.084], [-4.336, 10.731, -1.084], [0.0, 4.599, -1.084], [-2.168, 9.198, -1.084], [-6.504, 9.198, -1.084], [-2.168, 3.066, -1.084], [-2.168, 7.665, 1.084], [-6.504, 7.665, 1.084], [-2.168, 1.533, 1.084], [-4.336, 6.132, 1.084], [4.336, 6.132, 1.084], [0.0, 6.132, 1.084], [-4.336, 4.599, 3.252], [-4.336, 10.731, 3.252], [0.0, 4.599, 3.252], [-2.168, 9.198, 3.252], [-6.504, 9.198, 3.252], [-2.168, 3.066, 3.252], [-2.168, 7.665, 5.42], [-6.504, 7.665, 5.42], [-2.168, 1.533, 5.42], [-4.336, 6.132, 5.42], [4.336, 6.132, 5.42], [0.0, 6.132, 5.42], [0.03, 4.373, 7.403], [-2.123, 9.392, 7.417], [-2.316, 3.144, 7.558], [-4.361, 10.748, 7.62], [-6.414, 9.063, 7.685], [-4.372, 4.82, 7.742], [0.048, 6.102, 9.303], [-2.065, 7.65, 9.356], [2.182, 7.545, 9.629], [-4.322, 12.054, 9.966], [-6.676, 7.744, 10.097], [-4.087, 6.182, 10.204], [-3.224, 3.433, 11.166], [-0.302, 4.732, 11.604], [-1.257, 7.92, 11.823], [-2.942, 10.27, 12.125], [3.343, 5.818, 12.312], [-5.191, 7.181, 12.278], [1.226, 7.372, 12.28], [-2.911, 5.503, 12.309], [1.266, 2.67, 12.356], [-5.149, 9.539, 13.667], [-2.98, 7.986, 13.666], [-7.366, 6.443, 13.694], [1.352, 4.936, 13.722], [-5.188, 4.914, 13.735], [-0.826, 6.418, 13.771], [-0.823, 1.872, 13.773], [-2.991, 3.374, 13.786], [-5.166, 7.222, 15.022], [1.327, 7.226, 15.062], [1.333, 2.642, 15.053], [-2.99, 5.69, 15.085], [3.508, 5.686, 15.102], [-2.992, 10.28, 15.116], [-0.835, 8.767, 15.113], [-0.84, 4.144, 15.145], [-0.818, 1.871, 16.479], [1.342, 4.917, 16.498], [-2.993, 3.401, 16.524], [-0.84, 6.444, 16.488], [-5.166, 4.93, 16.463], [-3.016, 7.982, 16.468], [-7.335, 6.467, 16.47], [-5.172, 9.516, 16.476], [1.338, 7.224, 17.824], [-0.833, 4.162, 17.897], [-0.828, 8.753, 17.838], [-3.004, 5.687, 17.86], [-2.999, 10.282, 17.841], [-5.161, 7.226, 17.845], [3.494, 5.686, 17.852], [1.337, 2.635, 17.867], [-0.826, 6.462, 19.213], [-2.996, 3.382, 19.232], [-3.0, 7.991, 19.183], [-5.172, 4.924, 19.196], [-5.169, 9.523, 19.202], [-7.339, 6.457, 19.201], [1.34, 4.93, 19.222], [-0.834, 1.848, 19.207]]}}, {"contact_face": "(100)", "contact_strains_percent": [0.9, -4.9], "area_angstrom2": 106.4, "formula": "Ga51Ir100Sb48", "electron_barrier_eV": 0.13, "hole_barrier_eV": 0.41, "interface_energy_J_per_m2": 0.68, "k_mesh": [4, 2, 1], "largest_force_eV_per_angstrom": 0.08, "relaxation_settled": true, "thickest_mixed_layer_angstrom": 0.3, "contact_atoms": 100, "contact_atoms_over_3.6_angstrom_from_the_semiconductors": 62, "structure_from_the_learned_potential": {"lattice_angstrom": [[0.0, 6.132, 0.0], [-17.344, 0.0, 0.0], [2.249, 0.299, 39.563]], "species": ["Ir", "Ir", "Ir", "Ir", "Ir", "Ir", "Ir", "Ir", "Ir", "Ir", "Ir", "Ir", "Ir", "Ir", "Ir", "Ir", "Ir", "Ir", "Ir", "Ir", "Ir", "Ir", "Ir", "Ir", "Ir", "Ir", "Ir", "Ga", "Ir", "Sb", "Ga", "Ga", "Ga", "Ga", "Ga", "Sb", "Sb", "Sb", "Ga", "Ga", "Sb", "Sb", "Sb", "Sb", "Ga", "Ga", "Sb", "Sb", "Ga", "Sb", "Ga", "Ga", "Sb", "Ga", "Sb", "Sb", "Sb", "Sb", "Ga", "Ga", "Ga", "Ga", "Sb", "Sb", "Sb", "Sb", "Ga", "Ga", "Ga", "Ga", "Sb", "Sb", "Sb", "Sb", "Ga", "Ga", "Ga", "Ga", "Sb", "Sb", "Sb", "Sb", "Ga", "Ga", "Ga", "Ga", "Sb", "Sb", "Sb", "Sb", "Ga", "Ga", "Ga", "Ga", "Sb", "Sb", "Sb", "Sb", "Ga", "Ga", "Ga", "Ga", "Sb", "Sb", "Ga", "Ga", "Ga", "Ga", "Sb", "Sb", "Ga", "Ga", "Sb", "Ga", "Sb", "Sb", "Sb", "Ga", "Sb", "Sb", "Ga", "Ga", "Ga", "Sb", "Ga", "Sb", "Ir", "Ir", "Ir", "Ir", "Ir", "Ir", "Ir", "Ir", "Ir", "Ir", "Ir", "Ir", "Ga", "Ir", "Ir", "Ir", "Ir", "Ir", "Ir", "Ir", "Ir", "Ir", "Ir", "Ir", "Ir", "Ir", "Ir", "Ir", "Ir", "Ir", "Ir", "Ir", "Ir", "Ir", "Ir", "Ir", "Ir", "Ir", "Ir", "Ir", "Ir", "Ir", "Ir", "Ir", "Ir", "Ir", "Ir", "Ir", "Ir", "Ir", "Ir", "Ir", "Ir", "Ir", "Ir", "Ir", "Ir", "Ir", "Ir", "Ir", "Ir", "Ir", "Ir", "Ir", "Ir", "Ir", "Ir", "Ir", "Ir", "Ir", "Ir", "Ir", "Ir"], "cartesian_positions_angstrom": [[-1.639, 3.791, -16.157], [-2.794, 0.128, -16.069], [-0.55, 1.374, -16.052], [-16.755, 5.022, -15.961], [-13.275, 3.8, -15.907], [-12.078, 1.391, -15.887], [-3.897, 2.578, -15.937], [-10.912, 5.027, -15.854], [-9.738, 2.542, -15.858], [-14.447, 0.15, -15.884], [-8.563, 0.136, -15.848], [-5.054, 5.053, -15.879], [-15.619, 2.615, -15.888], [-7.39, 3.798, -15.838], [-6.208, 1.318, -15.852], [-12.717, 5.659, -14.068], [-3.094, 4.386, -14.089], [-9.137, 4.411, -14.0], [-5.547, 3.228, -14.01], [-16.366, 0.704, -14.021], [-11.532, 3.201, -13.945], [-13.903, 1.959, -13.932], [-7.956, 1.981, -13.903], [-0.29, 3.228, -13.963], [-15.131, 4.412, -13.912], [-10.329, 0.732, -13.865], [-6.711, 5.67, -13.838], [-1.463, 0.092, -13.903], [-4.18, 0.821, -13.869], [-2.404, 2.421, -12.549], [-16.938, 5.142, -12.323], [-4.761, 4.996, -12.312], [-13.216, 4.134, -12.264], [-9.723, 2.724, -12.199], [-8.653, 5.96, -12.167], [-15.786, 2.353, -12.146], [-6.116, 1.601, -12.054], [-12.211, 1.115, -12.015], [-10.587, 2.969, -9.862], [-2.22, 3.102, -9.878], [-8.613, 4.803, -9.73], [-0.056, 4.682, -9.753], [-4.361, 4.641, -9.734], [-12.93, 4.314, -9.673], [-6.507, 3.136, -9.685], [-15.275, 3.11, -9.539], [-2.194, 1.591, -7.661], [-10.791, 1.542, -7.629], [-12.957, 6.117, -7.634], [-6.507, 1.564, -7.57], [-4.346, 0.054, -7.557], [-0.072, 0.036, -7.55], [-15.196, 1.437, -7.548], [-8.642, 0.053, -7.504], [-13.008, 4.599, -5.42], [-8.672, 4.599, -5.42], [-4.336, 4.599, -5.42], [0.0, 4.599, -5.42], [-10.84, 3.066, -5.42], [-6.504, 3.066, -5.42], [-2.168, 3.066, -5.42], [-15.176, 3.066, -5.42], [-10.84, 1.533, -3.252], [-6.504, 1.533, -3.252], [-2.168, 1.533, -3.252], [-15.176, 1.533, -3.252], [-8.672, 0.0, -3.252], [-4.336, 0.0, -3.252], [0.0, 0.0, -3.252], [-13.008, 0.0, -3.252], [-8.672, 4.599, -1.084], [-4.336, 4.599, -1.084], [0.0, 4.599, -1.084], [-13.008, 4.599, -1.084], [-6.504, 3.066, -1.084], [-2.168, 3.066, -1.084], [-15.176, 3.066, -1.084], [-10.84, 3.066, -1.084], [-6.504, 1.533, 1.084], [-2.168, 1.533, 1.084], [-15.176, 1.533, 1.084], [-10.84, 1.533, 1.084], [-4.336, 0.0, 1.084], [0.0, 0.0, 1.084], [-13.008, 0.0, 1.084], [-8.672, 0.0, 1.084], [-4.336, 4.599, 3.252], [0.0, 4.599, 3.252], [-13.008, 4.599, 3.252], [-8.672, 4.599, 3.252], [-2.168, 3.066, 3.252], [-15.176, 3.066, 3.252], [-10.84, 3.066, 3.252], [-6.504, 3.066, 3.252], [-2.168, 1.533, 5.42], [-15.176, 1.533, 5.42], [-10.84, 1.533, 5.42], [-6.504, 1.533, 5.42], [0.0, 0.0, 5.42], [-13.008, 0.0, 5.42], [-8.672, 0.0, 5.42], [-4.336, 0.0, 5.42], [-0.047, 4.527, 7.522], [-8.666, 4.579, 7.551], [-6.458, 3.13, 7.56], [-15.187, 3.08, 7.561], [-10.843, 3.066, 7.59], [-2.233, 3.053, 7.592], [-13.0, 4.568, 7.591], [-4.337, 4.697, 7.709], [-8.673, 0.152, 9.53], [-17.313, 6.034, 9.649], [-15.147, 1.398, 9.632], [-12.933, 6.086, 9.738], [-2.101, 1.55, 9.785], [-6.55, 1.709, 9.794], [-10.85, 1.591, 9.818], [-4.353, 0.112, 9.98], [-16.805, 4.414, 11.951], [-8.633, 5.318, 12.045], [-7.362, 2.715, 12.152], [-2.04, 2.706, 12.168], [-15.386, 1.684, 12.202], [-12.97, 5.292, 12.385], [-10.623, 1.751, 12.51], [-4.361, 5.601, 12.631], [-12.0, 3.356, 13.682], [-14.773, 3.615, 13.755], [-6.656, 4.679, 13.792], [-17.342, 2.295, 13.729], [-10.586, 5.785, 13.813], [-9.247, 3.429, 13.843], [-8.044, 0.999, 13.88], [-1.234, 4.752, 13.873], [-16.106, 6.016, 13.875], [-3.645, 3.477, 13.922], [-2.461, 0.996, 13.927], [-13.63, 1.145, 13.927], [-5.7, 2.059, 13.968], [-0.575, 0.46, 15.713], [-16.728, 4.099, 15.703], [-9.824, 1.606, 15.78], [-8.629, 5.302, 15.796], [-1.757, 2.893, 15.749], [-7.506, 2.896, 15.818], [-14.388, 5.386, 15.761], [-15.569, 1.698, 15.756], [-2.944, 5.32, 15.81], [-6.336, 0.403, 15.874], [-13.254, 2.886, 15.87], [-4.06, 1.652, 15.889], [-10.947, 4.104, 15.904], [-12.086, 0.402, 15.934], [-5.218, 4.129, 15.975], [-16.177, 5.957, 17.676], [-15.019, 3.525, 17.71], [-13.869, 1.056, 17.76], [-1.147, 4.72, 17.689], [-17.332, 2.278, 17.675], [-4.634, 5.963, 17.802], [-3.457, 3.491, 17.796], [-2.29, 1.036, 17.736], [-6.954, 4.711, 17.837], [-5.788, 2.273, 17.799], [-10.349, 5.919, 17.797], [-9.238, 3.477, 17.814], [-8.084, 1.045, 17.786], [-12.693, 4.73, 17.774], [-11.523, 2.235, 17.78], [-16.765, 4.13, 19.632], [-15.599, 1.661, 19.66], [-14.436, 5.332, 19.684], [-1.723, 2.889, 19.682], [-0.564, 0.442, 19.642], [-5.181, 4.1, 19.786], [-4.038, 1.648, 19.757], [-2.882, 5.333, 19.706], [-7.502, 2.892, 19.799], [-6.359, 0.439, 19.768], [-10.968, 4.093, 19.763], [-9.799, 1.641, 19.775], [-8.661, 5.332, 19.801], [-13.271, 2.881, 19.697], [-12.125, 0.431, 19.748], [-17.338, 2.275, 21.604], [-16.174, 5.956, 21.601], [-15.004, 3.489, 21.586], [-2.305, 1.057, 21.641], [-1.16, 4.73, 21.616], [-5.744, 2.256, 21.757], [-4.593, 5.929, 21.736], [-3.44, 3.492, 21.731], [-8.069, 1.025, 21.74], [-6.909, 4.704, 21.781], [-11.572, 2.271, 21.718], [-10.406, 5.961, 21.76], [-9.245, 3.507, 21.734], [-13.867, 1.047, 21.667], [-12.717, 4.735, 21.687]]}, "structure_relaxed_in_r2scan": {"lattice_angstrom": [[0.0, 6.132, 0.0], [-17.344, 0.0, 0.0], [2.253, 0.325, 39.524]], "species": ["Ir", "Ir", "Ir", "Ir", "Ir", "Ir", "Ir", "Ir", "Ir", "Ir", "Ir", "Ir", "Ir", "Ir", "Ir", "Ir", "Ir", "Ir", "Ir", "Ir", "Ir", "Ir", "Ir", "Ir", "Ir", "Ir", "Ir", "Ga", "Ir", "Sb", "Ga", "Ga", "Ga", "Ga", "Ga", "Sb", "Sb", "Sb", "Ga", "Ga", "Sb", "Sb", "Sb", "Sb", "Ga", "Ga", "Sb", "Sb", "Ga", "Sb", "Ga", "Ga", "Sb", "Ga", "Sb", "Sb", "Sb", "Sb", "Ga", "Ga", "Ga", "Ga", "Sb", "Sb", "Sb", "Sb", "Ga", "Ga", "Ga", "Ga", "Sb", "Sb", "Sb", "Sb", "Ga", "Ga", "Ga", "Ga", "Sb", "Sb", "Sb", "Sb", "Ga", "Ga", "Ga", "Ga", "Sb", "Sb", "Sb", "Sb", "Ga", "Ga", "Ga", "Ga", "Sb", "Sb", "Sb", "Sb", "Ga", "Ga", "Ga", "Ga", "Sb", "Sb", "Ga", "Ga", "Ga", "Ga", "Sb", "Sb", "Ga", "Ga", "Sb", "Ga", "Sb", "Sb", "Sb", "Ga", "Sb", "Sb", "Ga", "Ga", "Ga", "Sb", "Ga", "Sb", "Ir", "Ir", "Ir", "Ir", "Ir", "Ir", "Ir", "Ir", "Ir", "Ir", "Ir", "Ir", "Ga", "Ir", "Ir", "Ir", "Ir", "Ir", "Ir", "Ir", "Ir", "Ir", "Ir", "Ir", "Ir", "Ir", "Ir", "Ir", "Ir", "Ir", "Ir", "Ir", "Ir", "Ir", "Ir", "Ir", "Ir", "Ir", "Ir", "Ir", "Ir", "Ir", "Ir", "Ir", "Ir", "Ir", "Ir", "Ir", "Ir", "Ir", "Ir", "Ir", "Ir", "Ir", "Ir", "Ir", "Ir", "Ir", "Ir", "Ir", "Ir", "Ir", "Ir", "Ir", "Ir", "Ir", "Ir", "Ir", "Ir", "Ir", "Ir", "Ir", "Ir"], "cartesian_positions_angstrom": [[-1.65, 3.788, -16.132], [-2.792, 0.116, -16.035], [-0.576, 1.377, -16.033], [-16.764, 5.006, -15.946], [-13.277, 3.79, -15.893], [-12.093, 1.372, -15.863], [-3.898, 2.58, -15.927], [-10.915, 5.013, -15.832], [-9.743, 2.547, -15.838], [-14.461, 0.13, -15.898], [-8.568, 0.125, -15.837], [-5.055, 5.04, -15.872], [-15.634, 2.589, -15.876], [-7.391, 3.802, -15.838], [-6.202, 1.323, -15.842], [-12.73, 5.651, -14.063], [-3.084, 4.399, -14.043], [-9.14, 4.395, -13.986], [-5.54, 3.226, -14.004], [-16.359, 0.704, -14.017], [-11.543, 3.191, -13.939], [-13.908, 1.946, -13.933], [-7.96, 1.973, -13.901], [-0.318, 3.172, -13.928], [-15.147, 4.395, -13.91], [-10.33, 0.713, -13.879], [-6.716, 5.671, -13.827], [-1.477, 0.149, -13.88], [-4.204, 0.842, -13.862], [-2.445, 2.424, -12.508], [-17.007, 5.119, -12.368], [-4.783, 5.011, -12.313], [-13.225, 4.143, -12.263], [-9.729, 2.701, -12.2], [-8.653, 5.939, -12.165], [-15.784, 2.362, -12.136], [-6.126, 1.621, -12.038], [-12.226, 1.092, -12.022], [-10.554, 2.981, -9.861], [-2.214, 3.084, -9.858], [-8.607, 4.83, -9.708], [-0.069, 4.69, -9.762], [-4.367, 4.623, -9.737], [-12.937, 4.29, -9.667], [-6.525, 3.131, -9.643], [-15.307, 3.098, -9.52], [-2.198, 1.582, -7.644], [-10.782, 1.553, -7.627], [-12.95, 6.108, -7.663], [-6.501, 1.553, -7.544], [-4.347, 0.037, -7.571], [-0.08, 0.023, -7.556], [-15.199, 1.421, -7.537], [-8.637, 0.06, -7.487], [-13.008, 4.599, -5.42], [-8.672, 4.599, -5.42], [-4.336, 4.599, -5.42], [0.0, 4.599, -5.42], [-10.84, 3.066, -5.42], [-6.504, 3.066, -5.42], [-2.168, 3.066, -5.42], [-15.176, 3.066, -5.42], [-10.84, 1.533, -3.252], [-6.504, 1.533, -3.252], [-2.168, 1.533, -3.252], [-15.176, 1.533, -3.252], [-8.672, 0.0, -3.252], [-4.336, 0.0, -3.252], [0.0, 0.0, -3.252], [-13.008, 0.0, -3.252], [-8.672, 4.599, -1.084], [-4.336, 4.599, -1.084], [0.0, 4.599, -1.084], [-13.008, 4.599, -1.084], [-6.504, 3.066, -1.084], [-2.168, 3.066, -1.084], [-15.176, 3.066, -1.084], [-10.84, 3.066, -1.084], [-6.504, 1.533, 1.084], [-2.168, 1.533, 1.084], [-15.176, 1.533, 1.084], [-10.84, 1.533, 1.084], [-4.336, 0.0, 1.084], [0.0, 0.0, 1.084], [-13.008, 0.0, 1.084], [-8.672, 0.0, 1.084], [-4.336, 4.599, 3.252], [0.0, 4.599, 3.252], [-13.008, 4.599, 3.252], [-8.672, 4.599, 3.252], [-2.168, 3.066, 3.252], [-15.176, 3.066, 3.252], [-10.84, 3.066, 3.252], [-6.504, 3.066, 3.252], [-2.168, 1.533, 5.42], [-15.176, 1.533, 5.42], [-10.84, 1.533, 5.42], [-6.504, 1.533, 5.42], [0.0, 0.0, 5.42], [-13.008, 0.0, 5.42], [-8.672, 0.0, 5.42], [-4.336, 0.0, 5.42], [-0.041, 4.516, 7.512], [-8.655, 4.554, 7.539], [-6.448, 3.108, 7.574], [-15.183, 3.064, 7.579], [-10.836, 3.044, 7.601], [-2.227, 3.047, 7.591], [-12.994, 4.552, 7.576], [-4.329, 4.695, 7.698], [-8.645, 0.123, 9.514], [-17.335, 6.043, 9.623], [-15.149, 1.381, 9.642], [-12.946, 6.041, 9.738], [-2.096, 1.579, 9.794], [-6.537, 1.694, 9.803], [-10.846, 1.537, 9.794], [-4.33, 0.104, 9.961], [-16.807, 4.446, 11.934], [-8.609, 5.338, 12.055], [-7.352, 2.738, 12.174], [-2.016, 2.733, 12.185], [-15.39, 1.703, 12.209], [-13.002, 5.269, 12.359], [-10.612, 1.803, 12.481], [-4.284, 5.64, 12.593], [-11.996, 3.373, 13.661], [-14.796, 3.621, 13.773], [-6.582, 4.711, 13.722], [-17.331, 2.329, 13.748], [-10.597, 5.839, 13.827], [-9.245, 3.479, 13.848], [-8.064, 1.016, 13.884], [-1.257, 4.77, 13.843], [-16.106, 6.03, 13.871], [-3.69, 3.502, 13.901], [-2.481, 1.022, 13.906], [-13.611, 1.142, 13.894], [-5.734, 2.082, 13.993], [-0.598, 0.485, 15.704], [-16.736, 4.128, 15.694], [-9.82, 1.628, 15.793], [-8.643, 5.334, 15.785], [-1.775, 2.912, 15.731], [-7.518, 2.928, 15.811], [-14.38, 5.398, 15.748], [-15.569, 1.701, 15.75], [-2.95, 5.336, 15.796], [-6.344, 0.416, 15.889], [-13.255, 2.892, 15.849], [-4.076, 1.676, 15.871], [-10.965, 4.129, 15.899], [-12.089, 0.425, 15.93], [-5.228, 4.154, 15.971], [-16.181, 5.969, 17.671], [-15.023, 3.53, 17.699], [-13.867, 1.074, 17.734], [-1.148, 4.755, 17.679], [-17.34, 2.292, 17.66], [-4.639, 5.983, 17.786], [-3.463, 3.516, 17.771], [-2.301, 1.062, 17.72], [-6.956, 4.718, 17.823], [-5.795, 2.286, 17.786], [-10.354, 5.948, 17.781], [-9.24, 3.5, 17.81], [-8.085, 1.06, 17.808], [-12.697, 4.752, 17.764], [-11.516, 2.258, 17.769], [-16.77, 4.142, 19.611], [-15.604, 1.677, 19.646], [-14.441, 5.351, 19.665], [-1.728, 2.909, 19.658], [-0.564, 0.463, 19.629], [-5.184, 4.118, 19.762], [-4.038, 1.662, 19.742], [-2.882, 5.354, 19.689], [-7.512, 2.913, 19.785], [-6.357, 0.46, 19.762], [-10.965, 4.107, 19.748], [-9.807, 1.656, 19.776], [-8.662, 5.352, 19.796], [-13.278, 2.901, 19.69], [-12.129, 0.45, 19.715], [-17.339, 2.286, 21.583], [-16.179, 5.978, 21.588], [-15.014, 3.518, 21.574], [-2.303, 1.063, 21.628], [-1.155, 4.737, 21.599], [-5.737, 2.285, 21.762], [-4.593, 5.955, 21.717], [-3.439, 3.512, 21.691], [-8.074, 1.046, 21.736], [-6.911, 4.722, 21.76], [-11.584, 2.284, 21.712], [-10.408, 5.979, 21.739], [-9.243, 3.519, 21.73], [-13.877, 1.061, 21.637], [-12.719, 4.754, 21.658]]}}, {"contact_face": "(311)", "contact_strains_percent": [0.3, -3.8], "area_angstrom2": 106.4, "formula": "Ga59Ir99Sb57", "electron_barrier_eV": 0.46, "hole_barrier_eV": 0.08, "interface_energy_J_per_m2": 0.87, "rough_electron_barriers_at_the_semiconductors_upper_and_lower_faces_from_the_field_in_its_middle_eV": [0.53, 0.4], "k_mesh": [4, 2, 1], "largest_force_eV_per_angstrom": 0.1, "relaxation_settled": true, "thickest_mixed_layer_angstrom": 0.0, "contact_atoms": 99, "contact_atoms_over_3.6_angstrom_from_the_semiconductors": 62, "structure_from_the_learned_potential": {"lattice_angstrom": [[-8.672, 0.0, 0.0], [-4.336, -12.264, 0.0], [-0.089, 1.867, 43.879]], "species": ["Ir", "Ir", "Ir", "Ir", "Ir", "Ir", "Ir", "Ir", "Ir", "Ir", "Ir", "Ir", "Ir", "Ir", "Ir", "Ir", "Ir", "Ir", "Ir", "Ir", "Ir", "Ir", "Ir", "Ir", "Ir", "Ir", "Ir", "Ga", "Ga", "Ga", "Ga", "Ga", "Sb", "Sb", "Sb", "Sb", "Sb", "Sb", "Sb", "Sb", "Sb", "Ga", "Ga", "Ga", "Ga", "Ga", "Ga", "Ga", "Sb", "Sb", "Sb", "Ga", "Sb", "Sb", "Sb", "Ga", "Sb", "Ga", "Sb", "Ga", "Ga", "Sb", "Sb", "Sb", "Sb", "Ga", "Ga", "Ga", "Ga", "Sb", "Sb", "Sb", "Sb", "Ga", "Ga", "Ga", "Ga", "Sb", "Sb", "Sb", "Sb", "Ga", "Ga", "Ga", "Ga", "Sb", "Sb", "Sb", "Sb", "Ga", "Ga", "Ga", "Ga", "Sb", "Sb", "Sb", "Sb", "Ga", "Ga", "Ga", "Ga", "Sb", "Sb", "Sb", "Sb", "Ga", "Ga", "Ga", "Ga", "Ga", "Ga", "Ga", "Sb", "Sb", "Sb", "Sb", "Ga", "Sb", "Ga", "Sb", "Sb", "Ga", "Ga", "Ga", "Sb", "Ga", "Ga", "Sb", "Ga", "Sb", "Sb", "Sb", "Sb", "Ga", "Sb", "Sb", "Sb", "Ga", "Ga", "Ga", "Ga", "Ga", "Ga", "Ir", "Ir", "Ir", "Ir", "Ir", "Ir", "Ir", "Ir", "Ir", "Ir", "Ir", "Ir", "Ir", "Ir", "Ir", "Ir", "Ir", "Ir", "Ir", "Ir", "Ir", "Ir", "Ir", "Ir", "Ir", "Ir", "Ir", "Ir", "Ir", "Ir", "Ir", "Ir", "Ir", "Ir", "Ir", "Ir", "Ir", "Ir", "Ir", "Ir", "Ir", "Ir", "Ir", "Ir", "Ir", "Ir", "Ir", "Ir", "Ir", "Ir", "Ir", "Ir", "Ir", "Ir", "Ir", "Ir", "Ir", "Ir", "Ir", "Ir", "Ir", "Ir", "Ir", "Ir", "Ir", "Ir", "Ir", "Ir", "Ir", "Ir", "Ir", "Ir"], "cartesian_positions_angstrom": [[-4.89, -2.876, -18.53], [-0.528, -1.492, -18.518], [-9.202, -6.949, -18.489], [-4.876, -0.116, -18.498], [-4.859, -10.984, -18.493], [-4.879, -5.568, -18.483], [-4.88, -8.308, -18.48], [-9.197, -9.682, -18.465], [-9.205, -4.216, -18.457], [-2.483, -0.138, -17.445], [-11.186, -8.321, -17.43], [-6.854, -1.458, -17.4], [-2.498, -5.55, -17.387], [-6.851, -6.974, -17.39], [-2.508, -2.831, -17.389], [-6.869, -4.193, -17.361], [-6.842, -9.633, -17.36], [-11.173, -11.044, -17.32], [-4.474, -1.503, -16.276], [-0.156, -0.107, -16.234], [-4.423, -6.927, -16.175], [-4.435, -4.179, -16.164], [-8.883, -8.382, -16.111], [-8.698, -11.074, -16.08], [-8.816, -2.836, -16.07], [-8.765, -5.604, -16.034], [-4.377, -9.652, -16.004], [-10.781, -6.938, -15.229], [-6.31, -5.594, -15.187], [-6.346, -10.814, -15.097], [-2.095, -4.098, -15.035], [-10.702, -9.988, -14.981], [-6.374, -2.694, -14.886], [-3.752, -0.526, -14.069], [-0.867, -1.262, -14.044], [-7.94, -7.422, -13.931], [-4.961, -8.105, -13.906], [-2.197, -4.653, -12.222], [-10.889, -10.58, -12.162], [-6.464, -4.529, -12.06], [-6.468, -10.486, -11.935], [-4.368, -6.172, -11.839], [-4.372, -12.125, -11.8], [-8.639, -6.019, -11.742], [-8.685, -11.922, -11.617], [-2.166, -3.107, -9.946], [-10.862, -9.204, -9.837], [-6.474, -3.084, -9.823], [-8.659, -1.56, -9.782], [-4.317, -1.53, -9.77], [-8.691, -7.664, -9.693], [-6.482, -9.127, -9.683], [-4.314, -7.636, -9.657], [-2.165, -4.543, -7.645], [-10.836, -10.737, -7.63], [-8.666, -0.023, -7.603], [-6.508, -4.58, -7.603], [-4.327, -0.01, -7.59], [-6.495, -10.741, -7.58], [-8.691, -6.104, -7.564], [-4.318, -6.076, -7.539], [-8.672, -7.665, -5.42], [-4.336, -7.665, -5.42], [-4.336, -1.533, -5.42], [-8.672, -1.533, -5.42], [-6.504, -3.066, -5.42], [-2.168, -3.066, -5.42], [-6.504, -9.198, -5.42], [-10.84, -9.198, -5.42], [-6.504, -4.599, -3.252], [-2.168, -4.599, -3.252], [-6.504, -10.731, -3.252], [-10.84, -10.731, -3.252], [-4.336, 0.0, -3.252], [0.0, 0.0, -3.252], [-4.336, -6.132, -3.252], [-8.672, -6.132, -3.252], [-4.336, -1.533, -1.084], [-8.672, -1.533, -1.084], [-4.336, -7.665, -1.084], [-8.672, -7.665, -1.084], [-6.504, -9.198, -1.084], [-10.84, -9.198, -1.084], [-2.168, -3.066, -1.084], [-6.504, -3.066, -1.084], [-6.504, -10.731, 1.084], [-10.84, -10.731, 1.084], [-2.168, -4.599, 1.084], [-6.504, -4.599, 1.084], [-4.336, -6.132, 1.084], [-8.672, -6.132, 1.084], [0.0, 0.0, 1.084], [-4.336, 0.0, 1.084], [-4.336, -7.665, 3.252], [-8.672, -7.665, 3.252], [-8.672, -1.533, 3.252], [-4.336, -1.533, 3.252], [-2.168, -3.066, 3.252], [-6.504, -3.066, 3.252], [-10.84, -9.198, 3.252], [-6.504, -9.198, 3.252], [-2.168, -4.599, 5.42], [-6.504, -4.599, 5.42], [-10.84, -10.731, 5.42], [-6.504, -10.731, 5.42], [0.0, 0.0, 5.42], [-4.336, 0.0, 5.42], [-8.672, -6.132, 5.42], [-4.336, -6.132, 5.42], [-2.171, -3.046, 7.55], [-10.852, -9.156, 7.562], [-6.508, -3.032, 7.564], [-4.369, -7.674, 7.599], [-8.648, -7.688, 7.601], [-4.326, -1.502, 7.61], [-8.686, -1.496, 7.637], [-6.497, -9.287, 7.658], [-2.195, -4.684, 9.634], [-8.562, -12.074, 9.683], [-6.506, -4.636, 9.683], [-10.838, -10.717, 9.688], [-8.664, -6.165, 9.799], [-4.446, -12.149, 9.803], [-4.364, -6.208, 9.84], [-6.488, -10.485, 10.007], [-2.242, -2.902, 11.511], [-6.559, -2.967, 11.689], [-4.402, -1.391, 11.854], [-10.718, -9.249, 11.885], [-8.741, -1.501, 12.019], [-4.244, -7.7, 12.11], [-8.772, -7.383, 12.211], [-7.203, -10.819, 13.589], [-6.497, -7.86, 13.599], [-11.138, -11.531, 13.661], [-5.856, -4.498, 13.826], [-2.925, -3.886, 13.883], [-3.912, -6.712, 14.623], [-4.227, -1.152, 14.669], [-8.988, -6.33, 14.798], [-8.98, -1.241, 14.82], [-9.058, -9.268, 14.896], [-4.586, -10.438, 14.949], [-6.507, -6.369, 15.63], [-6.58, -9.164, 15.776], [-6.548, -0.976, 15.816], [-6.549, -11.941, 15.873], [-2.281, -2.377, 15.914], [-2.182, -5.117, 15.959], [-10.823, -7.823, 16.004], [-10.872, -10.507, 16.05], [-6.515, -3.663, 16.095], [-8.492, -2.339, 17.126], [-8.458, -5.049, 17.132], [-8.442, -7.757, 17.143], [-4.161, -9.142, 17.161], [-12.84, -11.905, 17.161], [-4.16, -6.445, 17.167], [-8.482, -10.535, 17.181], [-4.167, -0.982, 17.193], [-4.178, -3.729, 17.219], [-6.114, -7.798, 18.225], [-1.77, -3.714, 18.259], [-6.127, -10.533, 18.259], [-10.46, -11.885, 18.285], [-1.792, -0.991, 18.287], [-6.129, -2.3, 18.309], [-10.441, -6.437, 18.296], [-6.118, -5.101, 18.305], [-10.44, -9.137, 18.316], [-3.752, -5.079, 19.51], [-8.091, -3.711, 19.51], [-3.756, -2.353, 19.504], [-3.751, -7.788, 19.521], [-8.096, -6.431, 19.487], [-3.761, -10.512, 19.493], [-8.09, -9.163, 19.493], [-8.102, -0.995, 19.515], [-8.09, -11.894, 19.521], [-5.735, -6.437, 20.647], [-10.07, -5.075, 20.648], [-5.738, -3.715, 20.655], [-5.736, -9.153, 20.629], [-10.066, -7.792, 20.677], [-5.735, -11.879, 20.653], [-10.073, -10.528, 20.643], [-1.402, -2.355, 20.656], [-5.736, -0.978, 20.671], [-7.706, -7.796, 21.818], [-3.37, -6.433, 21.844], [-7.709, -5.072, 21.831], [-7.712, -10.516, 21.83], [-3.374, -9.158, 21.822], [-3.373, -0.987, 21.824], [-12.045, -11.882, 21.819], [-3.369, -3.714, 21.837], [-7.714, -2.352, 21.844], [-9.68, -9.163, 23.001], [-5.344, -7.792, 23.008], [-9.68, -6.428, 23.028], [-9.68, -11.883, 23.028], [-5.346, -10.514, 23.008], [-5.352, -2.359, 22.988], [-1.009, -0.983, 23.015], [-5.347, -5.073, 23.03], [-9.681, -3.706, 23.03], [-11.664, -10.506, 24.136], [-7.321, -9.149, 24.159], [-2.977, -7.816, 24.159], [-7.324, -0.976, 24.148], [-7.325, -11.891, 24.142], [-7.325, -3.708, 24.175], [-2.994, -2.34, 24.143], [-7.328, -6.441, 24.136], [-2.986, -5.068, 24.164]]}, "structure_relaxed_in_r2scan": {"lattice_angstrom": [[-8.672, 0.0, 0.0], [-4.336, -12.264, 0.0], [-0.092, 1.862, 43.872]], "species": ["Ir", "Ir", "Ir", "Ir", "Ir", "Ir", "Ir", "Ir", "Ir", "Ir", "Ir", "Ir", "Ir", "Ir", "Ir", "Ir", "Ir", "Ir", "Ir", "Ir", "Ir", "Ir", "Ir", "Ir", "Ir", "Ir", "Ir", "Ga", "Ga", "Ga", "Ga", "Ga", "Sb", "Sb", "Sb", "Sb", "Sb", "Sb", "Sb", "Sb", "Sb", "Ga", "Ga", "Ga", "Ga", "Ga", "Ga", "Ga", "Sb", "Sb", "Sb", "Ga", "Sb", "Sb", "Sb", "Ga", "Sb", "Ga", "Sb", "Ga", "Ga", "Sb", "Sb", "Sb", "Sb", "Ga", "Ga", "Ga", "Ga", "Sb", "Sb", "Sb", "Sb", "Ga", "Ga", "Ga", "Ga", "Sb", "Sb", "Sb", "Sb", "Ga", "Ga", "Ga", "Ga", "Sb", "Sb", "Sb", "Sb", "Ga", "Ga", "Ga", "Ga", "Sb", "Sb", "Sb", "Sb", "Ga", "Ga", "Ga", "Ga", "Sb", "Sb", "Sb", "Sb", "Ga", "Ga", "Ga", "Ga", "Ga", "Ga", "Ga", "Sb", "Sb", "Sb", "Sb", "Ga", "Sb", "Ga", "Sb", "Sb", "Ga", "Ga", "Ga", "Sb", "Ga", "Ga", "Sb", "Ga", "Sb", "Sb", "Sb", "Sb", "Ga", "Sb", "Sb", "Sb", "Ga", "Ga", "Ga", "Ga", "Ga", "Ga", "Ir", "Ir", "Ir", "Ir", "Ir", "Ir", "Ir", "Ir", "Ir", "Ir", "Ir", "Ir", "Ir", "Ir", "Ir", "Ir", "Ir", "Ir", "Ir", "Ir", "Ir", "Ir", "Ir", "Ir", "Ir", "Ir", "Ir", "Ir", "Ir", "Ir", "Ir", "Ir", "Ir", "Ir", "Ir", "Ir", "Ir", "Ir", "Ir", "Ir", "Ir", "Ir", "Ir", "Ir", "Ir", "Ir", "Ir", "Ir", "Ir", "Ir", "Ir", "Ir", "Ir", "Ir", "Ir", "Ir", "Ir", "Ir", "Ir", "Ir", "Ir", "Ir", "Ir", "Ir", "Ir", "Ir", "Ir", "Ir", "Ir", "Ir", "Ir", "Ir"], "cartesian_positions_angstrom": [[-4.886, -2.865, -18.516], [-0.525, -1.488, -18.499], [-9.197, -6.949, -18.473], [-4.868, -0.121, -18.502], [-4.862, -11.003, -18.494], [-4.882, -5.563, -18.478], [-4.872, -8.31, -18.488], [-9.194, -9.682, -18.455], [-9.196, -4.214, -18.484], [-2.482, -0.137, -17.426], [-11.177, -8.328, -17.407], [-6.847, -1.458, -17.389], [-2.49, -5.55, -17.393], [-6.843, -6.971, -17.391], [-2.501, -2.845, -17.407], [-6.867, -4.199, -17.355], [-6.837, -9.632, -17.367], [-11.175, -11.049, -17.348], [-4.448, -1.517, -16.276], [-0.164, -0.104, -16.226], [-4.441, -6.923, -16.204], [-4.431, -4.184, -16.171], [-8.854, -8.38, -16.126], [-8.732, -11.082, -16.114], [-8.84, -2.835, -16.095], [-8.782, -5.611, -16.054], [-4.393, -9.658, -16.028], [-10.8, -6.969, -15.215], [-6.319, -5.586, -15.197], [-6.366, -10.84, -15.13], [-2.11, -4.136, -15.044], [-10.718, -9.997, -14.988], [-6.392, -2.661, -14.889], [-3.749, -0.509, -14.064], [-0.851, -1.256, -14.028], [-7.933, -7.395, -13.931], [-4.947, -8.066, -13.919], [-2.21, -4.645, -12.226], [-10.892, -10.554, -12.164], [-6.475, -4.542, -12.043], [-6.482, -10.487, -11.958], [-4.375, -6.156, -11.808], [-4.362, -12.108, -11.795], [-8.656, -6.017, -11.728], [-8.706, -11.93, -11.611], [-2.172, -3.106, -9.947], [-10.856, -9.206, -9.821], [-6.47, -3.095, -9.813], [-8.658, -1.565, -9.791], [-4.324, -1.532, -9.76], [-8.69, -7.671, -9.688], [-6.476, -9.139, -9.683], [-4.307, -7.645, -9.653], [-2.162, -4.54, -7.65], [-10.839, -10.745, -7.628], [-8.67, -0.026, -7.602], [-6.508, -4.583, -7.599], [-4.328, -0.009, -7.581], [-6.497, -10.744, -7.578], [-8.692, -6.104, -7.561], [-4.316, -6.07, -7.536], [-8.672, -7.665, -5.42], [-4.336, -7.665, -5.42], [-4.336, -1.533, -5.42], [-8.672, -1.533, -5.42], [-6.504, -3.066, -5.42], [-2.168, -3.066, -5.42], [-6.504, -9.198, -5.42], [-10.84, -9.198, -5.42], [-6.504, -4.599, -3.252], [-2.168, -4.599, -3.252], [-6.504, -10.731, -3.252], [-10.84, -10.731, -3.252], [-4.336, 0.0, -3.252], [0.0, 0.0, -3.252], [-4.336, -6.132, -3.252], [-8.672, -6.132, -3.252], [-4.336, -1.533, -1.084], [-8.672, -1.533, -1.084], [-4.336, -7.665, -1.084], [-8.672, -7.665, -1.084], [-6.504, -9.198, -1.084], [-10.84, -9.198, -1.084], [-2.168, -3.066, -1.084], [-6.504, -3.066, -1.084], [-6.504, -10.731, 1.084], [-10.84, -10.731, 1.084], [-2.168, -4.599, 1.084], [-6.504, -4.599, 1.084], [-4.336, -6.132, 1.084], [-8.672, -6.132, 1.084], [0.0, 0.0, 1.084], [-4.336, 0.0, 1.084], [-4.336, -7.665, 3.252], [-8.672, -7.665, 3.252], [-8.672, -1.533, 3.252], [-4.336, -1.533, 3.252], [-2.168, -3.066, 3.252], [-6.504, -3.066, 3.252], [-10.84, -9.198, 3.252], [-6.504, -9.198, 3.252], [-2.168, -4.599, 5.42], [-6.504, -4.599, 5.42], [-10.84, -10.731, 5.42], [-6.504, -10.731, 5.42], [0.0, 0.0, 5.42], [-4.336, 0.0, 5.42], [-8.672, -6.132, 5.42], [-4.336, -6.132, 5.42], [-2.168, -3.041, 7.54], [-10.853, -9.147, 7.554], [-6.503, -3.028, 7.558], [-4.378, -7.678, 7.597], [-8.638, -7.692, 7.6], [-4.323, -1.499, 7.617], [-8.681, -1.496, 7.648], [-6.496, -9.294, 7.644], [-2.194, -4.693, 9.611], [-8.55, -12.054, 9.679], [-6.501, -4.636, 9.675], [-10.841, -10.72, 9.684], [-8.663, -6.167, 9.793], [-4.45, -12.14, 9.809], [-4.355, -6.215, 9.836], [-6.476, -10.448, 10.011], [-2.249, -2.928, 11.501], [-6.57, -2.941, 11.66], [-4.397, -1.391, 11.857], [-10.699, -9.243, 11.864], [-8.768, -1.514, 12.031], [-4.213, -7.699, 12.12], [-8.798, -7.368, 12.214], [-7.274, -10.787, 13.618], [-6.502, -7.897, 13.576], [-11.148, -11.492, 13.663], [-5.846, -4.443, 13.79], [-2.909, -3.9, 13.878], [-3.98, -6.737, 14.664], [-4.22, -1.17, 14.669], [-8.966, -6.307, 14.842], [-8.967, -1.247, 14.824], [-9.053, -9.271, 14.952], [-4.571, -10.464, 14.986], [-6.474, -6.353, 15.56], [-6.536, -9.162, 15.825], [-6.538, -0.983, 15.853], [-6.545, -11.919, 15.9], [-2.27, -2.38, 15.926], [-2.198, -5.115, 15.991], [-10.843, -7.81, 16.003], [-10.88, -10.51, 16.075], [-6.508, -3.669, 16.077], [-8.494, -2.354, 17.131], [-8.452, -5.06, 17.144], [-8.445, -7.762, 17.127], [-4.164, -9.129, 17.176], [-12.832, -11.926, 17.176], [-4.173, -6.437, 17.195], [-8.481, -10.524, 17.187], [-4.167, -0.975, 17.196], [-4.183, -3.719, 17.209], [-6.121, -7.789, 18.244], [-1.788, -3.718, 18.261], [-6.131, -10.531, 18.26], [-10.456, -11.872, 18.303], [-1.794, -0.997, 18.268], [-6.135, -2.296, 18.272], [-10.435, -6.432, 18.276], [-6.123, -5.074, 18.31], [-10.44, -9.124, 18.296], [-3.748, -5.071, 19.503], [-8.094, -3.697, 19.496], [-3.757, -2.353, 19.502], [-3.747, -7.785, 19.514], [-8.097, -6.43, 19.498], [-3.754, -10.509, 19.492], [-8.084, -9.151, 19.5], [-8.098, -0.985, 19.518], [-8.082, -11.895, 19.513], [-5.735, -6.445, 20.646], [-10.065, -5.072, 20.656], [-5.734, -3.719, 20.648], [-5.734, -9.162, 20.628], [-10.064, -7.794, 20.675], [-5.729, -11.887, 20.649], [-10.068, -10.532, 20.648], [-1.401, -2.358, 20.654], [-5.737, -0.982, 20.664], [-7.703, -7.804, 21.827], [-3.372, -6.428, 21.834], [-7.707, -5.076, 21.827], [-7.708, -10.512, 21.824], [-3.376, -9.161, 21.816], [-3.374, -0.989, 21.828], [-12.047, -11.886, 21.837], [-3.373, -3.719, 21.835], [-7.715, -2.358, 21.832], [-9.686, -9.17, 22.997], [-5.343, -7.793, 23.007], [-9.686, -6.437, 23.025], [-9.682, -11.888, 23.004], [-5.349, -10.52, 23.008], [-5.356, -2.36, 22.978], [-1.014, -0.986, 23.006], [-5.348, -5.079, 23.027], [-9.688, -3.716, 23.022], [-11.665, -10.51, 24.144], [-7.327, -9.16, 24.153], [-2.983, -7.818, 24.145], [-7.328, -0.99, 24.142], [-7.329, -11.891, 24.144], [-7.326, -3.715, 24.158], [-3.002, -2.343, 24.138], [-7.332, -6.444, 24.144], [-2.994, -5.079, 24.171]]}}], "notes_on_the_results": {"notes": ["at electron barriers under 0.20 eV the Fermi level is inside r²SCAN's own conduction band, whose electrons may hold the barrier up", "in 1 of its 4 cells the two crystals have mixed, so the interface isn't abrupt: the barrier there is that of the mixed layer found, and not of the contact's own crystal and face, and the interface energy includes the heat of that reaction, as far as this thin cell and short search let it go", "the search could add or remove atoms at the chemical potentials given, as if from a reservoir, and the interface energy includes what that gained; had the two crystals been their only source, with pure elements left over, the same cells would give 0.86 J/m², or less if those elements reacted in turn", "the calculated gap is 0.2 to 0.4 eV narrower than the measured one"]}, "run_times": ["structure search with the learned potential PET-MAD, 8 runs (141 to 215 atoms): 903 to 1,374 s each on 16 vCPUs (AMD EPYC, Intel Xeon).", "r²SCAN relaxation in our DFT code, 3 runs (199 to 215 atoms): 284 to 705 s each on 60 vCPUs (AMD EPYC, Intel Xeon).", "r²SCAN single point in our DFT code (203 atoms): 868 s on 60 vCPUs (Intel Xeon).", "r²SCAN relaxation in our DFT code (141 atoms): 363 s on 16 vCPUs (AMD EPYC).", "r²SCAN single point in our DFT code, 3 runs (141 to 215 atoms): 182 to 212 s each on 60 vCPUs (AMD EPYC, Intel Xeon)."]}